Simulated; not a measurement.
{"material": "amorphous Si₉₀O₁₀ at 2.385 g/cm³", "nominal_atomic_percent": {"O": 10.0, "Si": 90.0}, "how_its_cells_were_made": "Learned potentials (NEPs) cooled 6 melts of about 100 atoms (starting temperature 2200 to 2700 K) at 4.4 to 240 K/ps, at the stated density. Of several coolings of each, the amorphous one of lowest energy was annealed by the learned potential PET-MAD. The amorphous ones were 4 from NEP89 and 2 from the NEP fitted to PBEsol. VASP, in r²SCAN+rVV10 without spin, then relaxed each glass's atoms at 0 K. Springs hindered gas molecules from forming while it was hot. The density is an input. So fast a quench leaves far more dangling bonds than a real film has, and the composition may really crystallise or unmix.", "cell": "Number 5 of 6. One cell's values scatter about the glass's.", "atoms_in_the_cell": {"O": 10, "Si": 90}, "structure": {"method": "A learned potential's quench, last relaxed in r²SCAN+rVV10 by our DFT code.", "cubic_cell_side_angstrom": 12.323, "positions_angstrom": {"O": [[4.98, 11.38, 0.44], [5.11, 9.35, 2.21], [8.26, 8.43, 2.24], [7.07, 9.9, 0.49], [9.59, 9.4, 12.31], [9.01, 10.97, 1.95], [8.56, 11.43, 4.48], [6.52, 11.3, 2.67], [2.5, 9.48, 2.68], [3.95, 7.53, 3.58]], "Si": [[11.11, 0.91, 3.74], [3.64, 11.46, 11.76], [7.25, 1.53, 11.92], [6.84, 1.94, 8.21], [2.68, 3.09, 0.94], [3.85, 7.16, 0.44], [2.53, 2.71, 7.95], [5.76, 7.26, 6.52], [5.81, 10.97, 6.67], [9.92, 2.32, 2.06], [0.23, 5.18, 5.95], [10.9, 8.73, 3.73], [11.08, 5.85, 7.6], [11.11, 8.2, 7.37], [9.75, 10.42, 10.97], [0.9, 10.79, 5.62], [0.54, 8.87, 8.79], [8.52, 7.99, 3.83], [9.37, 0.35, 5.33], [9.9, 4.6, 2.66], [6.12, 0.68, 10.0], [4.07, 4.43, 4.01], [5.31, 4.25, 11.09], [10.93, 2.13, 12.13], [5.88, 10.5, 1.42], [1.67, 7.22, 11.77], [5.98, 0.98, 6.13], [8.07, 9.47, 9.54], [12.12, 10.18, 10.58], [4.11, 9.85, 10.02], [0.71, 1.85, 0.98], [10.78, 4.51, 11.35], [7.85, 1.72, 2.84], [2.7, 9.68, 8.12], [7.68, 4.29, 5.76], [11.54, 7.66, 1.68], [3.22, 11.31, 6.41], [0.55, 2.4, 3.28], [2.57, 2.62, 4.5], [3.9, 1.37, 2.3], [9.28, 4.0, 9.57], [11.59, 1.74, 6.5], [0.7, 12.03, 9.35], [0.47, 9.09, 0.27], [1.77, 6.94, 5.9], [5.37, 4.99, 5.89], [6.97, 6.33, 8.35], [2.75, 0.41, 8.28], [5.66, 5.67, 0.59], [7.14, 7.45, 10.37], [6.13, 10.79, 9.09], [8.94, 0.86, 8.9], [7.98, 5.46, 3.73], [9.3, 0.46, 11.3], [8.97, 9.29, 7.38], [1.31, 10.42, 2.03], [2.79, 6.4, 3.94], [3.76, 8.51, 2.31], [3.42, 2.95, 11.11], [6.17, 4.16, 8.89], [1.11, 3.11, 6.25], [9.66, 11.54, 7.35], [7.87, 5.99, 12.11], [3.56, 7.72, 7.22], [12.28, 1.76, 10.1], [1.41, 6.87, 9.56], [3.88, 0.85, 10.25], [0.14, 8.56, 5.5], [7.79, 2.05, 5.13], [2.06, 5.36, 0.72], [10.64, 2.38, 8.56], [12.01, 4.62, 3.69], [3.98, 0.78, 4.72], [2.22, 0.02, 1.11], [7.62, 3.72, 11.21], [12.23, 5.15, 9.61], [11.95, 10.97, 3.6], [1.49, 3.44, 9.84], [8.04, 11.81, 2.98], [3.58, 6.29, 9.02], [0.92, 6.21, 2.51], [4.77, 7.65, 10.59], [8.86, 5.22, 7.6], [4.17, 4.35, 7.8], [6.02, 2.17, 1.57], [11.96, 11.88, 7.28], [8.52, 9.63, 1.18], [5.94, 4.43, 2.51], [10.07, 5.97, 0.75], [7.2, 9.01, 5.75]]}}, "density": {"method": "It's an input.", "g_per_cm3": 2.39}, "pressure": {"method": "The static pressure at that density, in r²SCAN+rVV10 by our DFT code.", "known_error": "It was within 1.5 GPa of VASP's in 19 films. It depends on the quench, and isn't a prediction of a deposited film's stress.", "gpa": 0.8}, "thermal_conductivity": {"method": "Calculated by the harmonic theory of Allen and Feldman, in r²SCAN+rVV10 without spin, by our plane-wave PAW DFT code. That relaxed the cell's atoms again at its volume, to 0.003 eV/Å, and found its force constants by perturbation theory, at 500 eV and the k-point (¼, ¼, ¼). They were interpolated to 4×4×4 wavevectors. The long-ranged forces of the Born charges are left out in this cell, where the filled and empty levels at that k-point, which may be a defect's, lie within 0.5 eV, and the levels there are smeared by 0.05 eV. A mode's diffusivity sums its couplings to the others by the heat flux, and we gave that sum's delta function a Gaussian's standard deviation of 1.1 meV, which is four spacings of the lower half of the modes. The modes have Bose–Einstein statistics, and the structure is frozen at every temperature. Anharmonicity, the long free paths of sound waves, any electrons' heat and a film's interfaces are left out.", "known_error": "It failed its check, and can read far too low. For 17 films of silicon nitride, silicon and carbon at room temperature, it gave a median 0.7 of the measured value, and 0.4 to 1.0 for eight in ten. It told them apart no better than one constant does. Hydrogenated silicon came out at a third of the measured value, and a bulk diamond-like carbon at under a tenth. Three carbon films read 0.8 to 1.5 at room temperature, and 0.4 to 0.9 at 100 K.", "cautions": ["Some of these results are doubtful; see the notes after them."], "at_300_k_w_per_m_k": 0.723, "along_x_y_and_z_at_300_k_w_per_m_k": [0.808, 0.69, 0.671], "by_temperature_w_per_m_k": {"100 K": 0.44, "150 K": 0.575, "200 K": 0.651, "250 K": 0.696, "300 K": 0.723, "400 K": 0.753, "500 K": 0.769, "600 K": 0.777}, "notes_on_the_results": {"cautions": ["In this cell, halving or doubling the Gaussian changes the value at 100 K by 13%."]}}, "run_times": ["r²SCAN+rVV10 relaxation, perturbation theory and Allen–Feldman sums in our DFT code (100 atoms): 1,448 s on 16 vCPUs (AMD EPYC)."]}